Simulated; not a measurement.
{"material": "amorphous Ge₄₃Si₂₄Se₃₃", "nominal_atomic_percent": {"Ge": 43.0, "Se": 33.0, "Si": 24.0}, "how_its_cells_were_made": "A learned potential (a NEP) cooled 6 melts of about 100 atoms (starting temperature 1200 K) at 0.7 K/ps, under 0.3 GPa, and another, PET-MAD, annealed them. VASP, in r²SCAN+rVV10 without spin, then relaxed each glass's atoms and volume at 0 K. The melts were cooled under a load, which was chosen to bring six trial glasses near their measured densities. So fast a quench leaves more disorder than a real glass has, and the composition may really crystallise or unmix.", "cell": "Number 1 of 6. One cell's values scatter about the glass's.", "atoms_in_the_cell": {"Ge": 43, "Se": 33, "Si": 24}, "structure": {"method": "A learned potential's quench, last relaxed in r²SCAN+rVV10 by our DFT code.", "cubic_cell_side_angstrom": 13.537, "positions_angstrom": {"Ge": [[11.3, 2.79, 11.66], [6.18, 1.87, 0.85], [8.58, 10.64, 12.68], [3.82, 9.4, 10.82], [5.73, 5.37, 11.28], [2.41, 12.34, 12.71], [11.49, 10.81, 1.54], [11.73, 7.78, 9.61], [0.09, 9.57, 4.49], [6.11, 5.76, 2.84], [2.46, 2.39, 13.44], [9.35, 0.33, 2.55], [7.85, 8.58, 4.87], [10.83, 9.72, 12.91], [8.35, 3.16, 9.08], [2.21, 12.56, 2.87], [11.65, 6.91, 12.08], [8.5, 2.47, 1.31], [9.48, 5.84, 12.84], [0.03, 9.62, 2.0], [4.52, 12.87, 3.64], [4.73, 6.11, 4.96], [10.55, 2.09, 9.4], [4.84, 12.2, 13.18], [13.26, 6.47, 8.06], [12.74, 2.51, 8.36], [2.0, 10.79, 1.09], [7.19, 8.77, 0.03], [0.83, 1.64, 5.13], [0.88, 0.95, 9.48], [12.85, 4.74, 11.66], [5.05, 9.78, 12.99], [0.72, 0.54, 0.08], [11.26, 9.81, 5.25], [13.15, 12.74, 8.12], [13.05, 7.49, 0.74], [7.25, 3.31, 11.27], [7.49, 7.82, 2.32], [2.83, 4.97, 6.41], [1.4, 4.56, 12.93], [3.1, 5.5, 11.37], [7.54, 7.02, 11.88], [1.52, 1.56, 2.71]], "Se": [[9.55, 13.47, 9.79], [9.99, 10.02, 3.22], [0.12, 10.36, 8.08], [2.51, 11.4, 10.5], [8.02, 10.38, 10.29], [9.65, 5.15, 8.14], [2.67, 1.59, 6.77], [5.84, 10.94, 4.4], [12.71, 0.74, 11.6], [10.72, 2.45, 4.89], [7.87, 12.14, 1.58], [13.01, 13.12, 5.6], [8.01, 10.23, 7.12], [1.42, 6.18, 1.14], [8.93, 13.18, 5.64], [12.72, 10.71, 11.78], [2.38, 4.23, 9.36], [5.7, 13.23, 7.44], [7.11, 2.84, 7.04], [4.82, 5.26, 0.87], [1.94, 7.32, 7.48], [2.14, 7.7, 11.08], [3.73, 1.99, 11.39], [3.67, 8.3, 4.48], [11.4, 6.28, 2.47], [11.59, 13.2, 1.73], [4.63, 9.37, 8.53], [3.64, 2.73, 3.54], [3.72, 9.12, 1.27], [1.06, 5.64, 4.48], [5.48, 5.49, 8.86], [6.27, 12.97, 11.4], [2.75, 11.45, 6.51]], "Si": [[6.11, 7.63, 8.38], [9.93, 7.94, 5.97], [12.6, 3.09, 6.07], [9.2, 3.45, 12.73], [1.6, 7.81, 5.23], [12.02, 10.16, 9.66], [5.86, 1.55, 12.05], [10.0, 11.4, 6.63], [12.78, 5.43, 5.91], [7.98, 4.89, 6.44], [9.72, 7.5, 8.36], [5.85, 13.21, 1.61], [1.21, 11.67, 4.85], [6.99, 11.99, 6.02], [6.66, 6.89, 6.2], [10.89, 6.17, 4.79], [7.92, 8.14, 9.77], [8.18, 4.4, 2.7], [9.42, 4.37, 4.69], [9.19, 6.25, 1.65], [10.92, 12.02, 8.69], [0.12, 4.52, 9.4], [4.25, 3.1, 1.39], [3.94, 13.35, 5.98]]}}, "density": {"method": "The volume that VASP's r²SCAN+rVV10 gave after the learned potential's quench.", "known_error": "It was about 4% under the measured density in 32 chalcogenide glasses and films.", "g_per_cm3": 4.29}, "thermal_conductivity": {"method": "Calculated by the harmonic theory of Allen and Feldman, in r²SCAN+rVV10 without spin, by our plane-wave PAW DFT code. That relaxed the cell's atoms again at its volume, to 0.003 eV/Å, and found its force constants by perturbation theory, at 300 eV and Γ. They were interpolated to 4×4×4 wavevectors. The long-ranged forces of the Born charges are left out in this cell, where the filled and empty levels at that k-point, which may be a defect's, lie within 0.5 eV, and the levels there are smeared by 0.05 eV. A mode's diffusivity sums its couplings to the others by the heat flux, and we gave that sum's delta function a Gaussian's standard deviation of 0.56 meV, which is four spacings of the lower half of the modes. The modes have Bose–Einstein statistics, and the structure is frozen at every temperature. Anharmonicity, the long free paths of sound waves, any electrons' heat and a film's interfaces are left out.", "known_error": "It usually reads low, and it failed its check on changes. For about 35 chalcogenide glasses and films at room temperature, it gave a median of about 0.75 of the measured value, and 0.6 to 1.15 for eight in ten. Most bulk selenides read about 0.7, as did Ge₂Sb₂Te₅, the best-measured film, while one laboratory's films and two Te-rich glasses mostly read high. It followed the changes among bulk Ge–Ga–Se glasses, but among like tellurides it did worse than assuming none. Other temperatures are unchecked, and many such glasses soften or crystallise below 600 K.", "at_300_k_w_per_m_k": 0.25, "along_x_y_and_z_at_300_k_w_per_m_k": [0.269, 0.233, 0.248], "by_temperature_w_per_m_k": {"100 K": 0.214, "150 K": 0.234, "200 K": 0.243, "250 K": 0.247, "300 K": 0.25, "400 K": 0.252, "500 K": 0.254, "600 K": 0.254}}, "run_times": ["r²SCAN+rVV10 relaxation, perturbation theory and Allen–Feldman sums in our DFT code (100 atoms): 683 s on 16 vCPUs (AMD EPYC)."]}